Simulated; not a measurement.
{"formula": "NbMnRuSi", "space_group": "F-43m", "property": "magnetic ground state among collinear orders", "method": {"name": "r²SCAN", "program": "dft", "known_error": "On metals of V to Ni other than oxides and halides in our tests, it told rightly whether a magnet has a net moment or is an antiferromagnet in 82 of 96, made strong magnets' net moments 14% too large on average, and gave moments to 13 of 22 that have no magnetic order. Its competing phases and elements may have used any of our builds. Put on one zero, their energies agreed within 0.13 meV per atom in nine of ten, but about one magnetic run in fifty ended in another state."}, "values": {"magnetic_order": "none", "kind_of_order_is_decided_in_this_method": true, "net_moment_μB_per_formula_unit": 0.0}, "structure": {"cell": {"a": 5.969}, "sites": [["Nb", "4a", 0, 0, 0], ["Mn", "4c", 0.25, 0.25, 0.25], ["Ru", "4d", 0.75, 0.75, 0.75], ["Si", "4b", 0.5, 0.5, 0.5]], "relaxed_in": "r²SCAN", "starting_structure": "a calculated one from the Open Quantum Materials Database"}, "ground_state": {"method": "r²SCAN", "program": "dft", "energy_above_hull_meV_per_atom": 129}, "notes_on_the_results": {"notes": ["This is the lowest state found from five collinear starts. With the two compared states relaxed and with the full k-points, the best magnetic state is antiferromagnetic, with moments of up to 2.9 μB, and lies 331 meV per Mn higher."]}}